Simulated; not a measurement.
{"film": "amorphous In–Ge oxide (In:Ge = 5:1)", "atoms_in_a_cell": {"In": 50, "Ge": 10, "O": 95}, "method": "Plane-wave PAW calculations in our DFT code, on periodic amorphous cells of 52 to 72 metal atoms, which a learned potential quenched and r²SCAN relaxed. The other methods are single points there, and the nuclei are at rest. DD-PBE0 has 1/ε∞ of exact exchange, and HISS is a double range-separated hybrid. DD-RSH-CAM has Thomas and Fermi's range here, counting any filled outer d shells, which isn't fitted to ε(q) as the published method's is. In the gaps that share is 0.26 and that range 1.27 Å⁻¹, while for ε∞ DD-PBE0's share is 1.11 over r²SCAN's ε∞ of the cell. The structures are from the one k-point (¼, ¼, ¼), and the levels and masses from a 2×2×2 mesh that includes Γ. Permittivities are by perturbation theory, with the field on a shifted 2×2×2 mesh in r²SCAN, and at that one k-point in DD-PBE0, which lowered a hybrid's ε∞ by 1% in a cell of InGaZnO₄. The middle of the smooth cutoff is at 540 eV, or 510 in the hybrids and 570 in TASK, and the ageing's trials were at 330.", "film's_making": "The film is modelled by 6 cubic and periodic cells of 155 atoms, with no surface and no hydrogen of their own. They're fully oxidised (In at +3, Ge at +4), so no cation dopes them, and they have no carriers. A learned potential cooled each from a melt, at 30 K/ps from 1,900 to 700 K, at no pressure. Its cations began mixed at random, and cells so small can't show whether they would separate. 1 more of this film's cells was dropped for beginning to crystallise. r²SCAN relaxed the cells to zero pressure, though a cube keeps a shear stress, mostly of 1 to 2 GPa, and aged them: it put a vacancy (neutral, and +2) or a proton at each O, or a hydride beside each metal atom, relaxed, undid that and relaxed again, and kept forms that were over 0.04 eV lower with no O–O or metal–metal bond. A wider search can still find lower ones. A sputtered or ALD film isn't made so, and its structure may differ.", "definitions": "The gap is from the highest filled level to the lowest empty one. The former is a localised tail state, so it isn't a Tauc gap. An edge's zero is the electrostatic potential within 0.5 Å of the O nuclei, less the free atom's, as a mean. It depends on the PAW datasets, so only changes between films in one method mean anything. Those aren't band offsets, since the zero moves with O's neighbours, as a core level does. The mass is the mean of three at the conduction band's minimum, with no carriers. The ions' part is harmonic and at fixed strain, and one soft mode can raise it greatly, so a film's is its cells' median. A metal atom is bonded to each O within 2.65 Å for In and 2.35 Å for Ge. The number of atoms that a state is spread over is the inverse of the sum of their shares' squares. Bragg strength is the mean of the three largest |⟨exp(ik·r)⟩|², and crystal-like atoms are counted by Steinhardt's q₆, each for the more ordered of the cations and the anions. A cell that passed 0.35 or 25% was dropped.", "known_errors": "The following tests are of the same methods in amorphous In–Ga–Zn oxides, and not in this film. In one cell of InGaZnO₄, Γ alone gave gaps within 0.05 eV (1.1%) of this mesh's in r²SCAN, TASK, HSE06, PBE0, DD-RSH-CAM and G₀W₀, and finer meshes raised r²SCAN's ε∞ by 0.4%. G₀W₀'s gap there, at Γ, was 21% wider from HSE06 than from r²SCAN. Before any ageing, eight cells of InGaZnO₄ that were three times as large had mean gaps at Γ 11 ± 4% narrower in r²SCAN and 7 ± 2% in HSE06 than eight of 168 atoms (with standard errors). So the gap isn't converged in size, probably since a larger cell holds a deeper tail state. In r²SCAN those cells were 1.3 ± 0.8% denser, and their mean bonds 0.1 to 0.2% longer. For ten cells drawn at random across the films, r²SCAN in VASP (at 600 eV, with its own PAW datasets) gave gaps at Γ 1.2 to 2.7% narrower than our DFT code's, and pressures of 0.8 to 1.1 GPa, which our DFT code's stiffnesses turn into 0.8 to 1.2% more volume. With harder datasets, at 750 eV and Γ alone, one of them had −0.6 GPa.", "lab_check": "Measured amorphous oxides with Sn, Si or Mg were compared with the nearest of our films, or with a mean of two. Films with W, Al, Hf or any other added cation weren't checked, nor were any masses, edges or permittivities. Four densities, of In–Si and In–Sn oxides, were 7.2% off in r²SCAN (root mean square), and their changes by 60% of the measured ones, which misses our bars of 5 and 50%. In–Si's three were 5 to 9% too high and In–Sn's 4% too low, but they were measured in different ways. With no bar set, ours were 16 and 21% denser than an ALD Sn–Zn oxide and SnO₂ from solution. The peaks of nine In–O, Sn–O and Zn–O bond lengths were 0.8% off (root mean square), within our bar of 2%. Against six measured gaps of oxides with Sn or Mg, HSE06's were 17 to 45% too narrow (31% on average), which misses our bar of 15%, r²SCAN's 63% and TASK's 36%, while DD-RSH-CAM's were on average 18% too wide. HISS's and DD-PBE0's were 12 and 15% off, either way (root mean squares). No method gave the changes from film to film better than guessing none, though the papers' ways of reading a gap differ by about as much as their films do. A measured gap is an extrapolated onset, which leaves out the tail states that set these.", "cell": 4, "structure_in_r²SCAN": {"cube's_side_Å": 12.6658, "positions_Å": ["In 10.813 0.583 4.364", "In 6.857 0.078 11.827", "In 12.343 5.635 2.407", "In 5.339 11.747 9.033", "In 3.445 0.618 5.099", "In 2.291 2.960 9.489", "In 9.733 2.364 11.213", "In 10.605 6.241 5.134", "In 7.218 5.733 6.424", "In 10.836 7.165 11.519", "In 7.826 5.809 9.640", "In 5.302 6.306 11.974", "In 11.622 2.356 1.154", "In 12.391 10.144 10.104", "In 10.810 12.050 0.602", "In 1.906 0.239 8.127", "In 11.366 10.020 3.355", "In 8.294 8.792 4.517", "In 3.181 2.323 0.193", "In 0.269 8.748 0.812", "In 0.578 4.240 6.431", "In 7.867 1.295 8.473", "In 4.541 0.145 2.051", "In 1.323 7.443 4.293", "In 9.299 11.312 9.939", "In 9.327 3.328 6.463", "In 1.558 10.784 5.382", "In 3.958 4.369 5.123", "In 9.612 8.509 7.800", "In 1.249 7.636 7.563", "In 6.321 8.678 7.394", "In 6.752 2.687 1.484", "In 6.251 5.722 2.900", "In 3.264 9.215 9.307", "In 10.978 5.606 8.296", "In 1.148 12.384 1.825", "In 9.068 3.866 3.324", "In 4.324 5.915 8.567", "In 6.975 9.136 10.540", "In 7.989 12.055 2.531", "In 11.621 1.734 8.270", "In 2.994 12.002 11.178", "In 5.419 10.711 4.730", "In 6.087 8.894 1.933", "In 11.297 11.396 7.002", "In 2.052 5.867 11.212", "In 1.249 2.538 3.373", "In 9.682 7.299 2.023", "In 5.201 2.397 7.443", "In 6.793 1.610 4.699", "Ge 0.052 0.321 11.036", "Ge 2.969 9.802 2.666", "Ge 3.249 8.498 12.313", "Ge 8.230 11.467 6.418", "Ge 2.953 4.997 1.812", "Ge 8.764 9.828 0.159", "Ge 12.238 4.196 10.958", "Ge 8.306 4.982 0.060", "Ge 4.427 7.397 4.652", "Ge 5.681 3.101 10.767", "O 11.307 3.952 9.514", "O 5.292 8.659 5.502", "O 6.356 12.339 1.133", "O 11.658 1.622 10.418", "O 2.631 0.944 3.159", "O 3.057 6.402 5.189", "O 6.710 10.601 6.420", "O 1.154 9.038 9.084", "O 6.339 2.586 9.246", "O 7.178 10.200 3.411", "O 1.614 0.148 6.064", "O 5.401 0.064 4.018", "O 3.530 5.229 0.157", "O 11.888 8.914 11.677", "O 8.870 12.110 7.942", "O 5.337 9.589 9.048", "O 12.078 11.118 5.027", "O 7.090 9.348 0.193", "O 2.750 4.988 9.466", "O 12.627 5.906 4.587", "O 6.939 3.824 3.317", "O 0.777 2.660 7.899", "O 3.641 11.223 5.608", "O 10.008 1.324 0.455", "O 8.630 5.056 7.886", "O 4.617 4.402 7.138", "O 9.627 2.324 8.287", "O 0.211 8.596 2.923", "O 1.233 3.700 11.287", "O 6.251 6.635 8.136", "O 11.157 3.734 12.265", "O 4.600 10.465 2.553", "O 3.035 8.663 3.976", "O 2.088 3.430 1.572", "O 9.873 2.454 4.546", "O 7.758 1.426 2.834", "O 3.337 7.654 7.896", "O 8.750 3.709 1.191", "O 3.187 11.418 8.982", "O 4.773 2.159 1.502", "O 3.731 7.309 10.803", "O 5.721 4.846 10.460", "O 3.397 1.710 8.204", "O 2.414 9.539 1.046", "O 9.459 10.214 6.072", "O 5.647 5.935 5.014", "O 8.769 5.052 5.162", "O 4.224 4.724 2.974", "O 10.276 5.572 3.047", "O 12.519 5.947 10.975", "O 1.884 11.022 3.271", "O 0.485 5.787 7.801", "O 1.946 3.536 5.042", "O 10.092 11.826 2.940", "O 11.156 4.390 6.491", "O 6.658 2.326 12.030", "O 11.628 6.991 0.990", "O 1.745 6.122 2.378", "O 1.662 1.000 10.350", "O 10.933 7.267 6.925", "O 1.732 7.580 12.389", "O 4.949 0.002 10.898", "O 4.708 2.301 5.323", "O 12.570 12.288 8.551", "O 8.755 11.577 0.404", "O 1.014 8.829 5.907", "O 11.077 0.711 6.413", "O 6.625 5.250 0.685", "O 7.992 7.748 6.249", "O 9.829 9.294 1.418", "O 4.982 7.406 2.962", "O 8.534 0.786 10.504", "O 7.174 11.236 10.361", "O 4.741 8.029 0.461", "O 6.945 7.146 10.960", "O 2.897 0.176 0.550", "O 7.306 2.584 6.487", "O 3.459 9.915 11.301", "O 12.244 3.614 2.609", "O 3.963 2.757 11.021", "O 12.426 1.008 2.914", "O 9.878 6.877 9.639", "O 9.164 6.500 0.093", "O 7.948 9.176 8.672", "O 10.785 10.132 8.665", "O 7.655 7.438 2.790", "O 9.172 9.474 11.168", "O 8.521 4.294 11.117", "O 0.953 11.416 11.255", "O 0.084 0.781 0.168", "O 10.220 8.249 3.971", "O 12.302 10.865 1.472", "O 11.109 11.782 11.100", "O 6.116 0.389 7.663", "O 8.214 12.607 5.101"], "greatest_shear_stress_from_being_held_cubic_GPa": 1.8}, "network_in_r²SCAN": {"percent_of_atoms_by_their_number_of_bonds": {"In": {"4": 4, "5": 36, "6": 60}, "Ge": {"4": 70, "5": 30}, "O": {"3": 62, "4": 38}}, "bonds'_quartiles_Å": {"In–O": [2.109, 2.163, 2.235], "Ge–O": [1.745, 1.766, 1.788]}, "percent_of_linked_polyhedra_that_share": {"a corner": 73, "an edge": 27, "a face": 0}, "radius_of_a_cell's_widest_void_to_the_nuclei_Å": 2.4, "Bragg_strength": 0.17, "percent_of_crystal-like_atoms": 1, "mean_Bader_charges_e": {"In": 1.95, "Ge": 2.46, "O": -1.29}}, "edge_states_in_HSE06": {"highest_filled": {"atoms_that_it_is_spread_over": 13, "percent_on": {"In": 5, "Ge": 0, "O": 95}}, "lowest_empty": {"atoms_that_it_is_spread_over": 137, "percent_on": {"In": 43, "Ge": 4, "O": 53}}}, "warnings_on_these_values": ["permittivities: soft_polar_mode", "DD-PBE0's ε∞: coarse_field_mesh"], "values": {"gap, in eV": {"r²SCAN": 1.29, "TASK": 2.23, "HSE06": 2.28, "HISS": 3.24, "DD-PBE0": 3.07, "DD-RSH-CAM": 3.8}, "valence edge against a reference at the O atoms, in eV": {"r²SCAN": -10.4, "TASK": -10.94, "HSE06": -11.14, "HISS": -12.19, "DD-PBE0": -11.62, "DD-RSH-CAM": -12.37}, "conduction edge against a reference at the O atoms, in eV": {"r²SCAN": -9.11, "TASK": -8.71, "HSE06": -8.86, "HISS": -8.94, "DD-PBE0": -8.55, "DD-RSH-CAM": -8.57}, "electron's effective mass, in m₀": {"r²SCAN": 0.211, "TASK": 0.26, "HSE06": 0.231}, "optical permittivity ε∞": {"r²SCAN": 4.31, "DD-PBE0": 3.89}, "ions' part of the static permittivity": {"r²SCAN": 10.9}, "density, in g/cm³": {"r²SCAN": 6.53}, "mean In–O bond, in Å": {"r²SCAN": 2.189}, "mean Ge–O bond, in Å": {"r²SCAN": 1.792}, "mean number of bonds of In": {"r²SCAN": 5.56}, "mean number of bonds of Ge": {"r²SCAN": 4.3}, "mean number of bonds of O": {"r²SCAN": 3.38}}, "ageing_in_r²SCAN": {"trials": 345, "distinct_lower_forms_found,_summed_over_their_rounds": 0, "lower_forms_taken": 0, "each_cell's_fall_in_energy_eV": [0.0], "like_trials_afterwards_at_random_sites": 24, "falls_of_over_0.04_eV_in_those": []}, "note_on_the_runs": "A run of the ageing, or of its test, holds up to about 50 relaxations, of which only the longest gives the steps and atoms below. A figure in a warning there is one run's.", "run_times": ["anneals by molecular dynamics, and relaxations with a learned potential, and not DFT, 3 runs (155 atoms): 117 to 1,089 s each on one shared H100.", "r²SCAN relaxation of the atoms and the volume, in our DFT code (155 atoms): 88 s on 16 vCPUs (Intel Xeon).", "rough r²SCAN relaxations that age the cell, in our DFT code, 115 runs (154 to 156 atoms): 180 to 1,765 s each on 8 vCPUs (AMD EPYC, Intel Xeon).", "permittivities by perturbation theory, in r²SCAN and then DD-PBE0, in our DFT code (155 atoms): 102 s on one H100.", "single points in r²SCAN, TASK, HSE06, HISS, DD-PBE0, DD-RSH-CAM, with the search for lower states, in our DFT code (155 atoms): 150 s on one H100.", "effective masses by perturbation theory, in r²SCAN, TASK and HSE06, in our DFT code (155 atoms): 20 s on one H100.", "r²SCAN relaxations that test the cell's ageing, in our DFT code (154 atoms): 1,879 s on 16 vCPUs (AMD EPYC)."]}